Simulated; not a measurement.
{"material": "amorphous SiO₂/largely crystalline HfO₂ with an oxide layer of 50% Ce and 50% Ti", "family": "dipole layers between amorphous silica and largely crystalline hafnia", "design": {"dopant": "Ti", "codopant": "Ce", "share": 50}, "added_cations_1e14_per_cm2": {"Ce": 3.63, "Ti": 3.63}, "method": "Learned potentials made this structure. NEP89 quenched the two films, and PET-MAD relaxed them, and then, with every mass set to 25 u, melted the middle of the stack at 5000 K, held it at 3200 K for 4.5 ps, cooled it to 1400 K in 9 ps and then to 100 K, and relaxed it. r²SCAN at 500 eV (PAW, Γ point, dipole correction) then relaxed it for up to 12 steps, towards 0.12 eV/Å. Atoms tagged 0 stayed where the potentials put them, and those tagged 2 moved as one body. The undoped stacks' and crystalline oxides' values were calculated beforehand in the DFT code, with the same PAW files. A threshold shift is the vacuum step of a blank, which is the same stack with a layer of HfO₂, less this stack's.", "check_against_measurements": "This method missed its check: for six elements, differences between mean shifts were 0.32 V off, where 0.25 was allowed and predicting no change gives 0.44. That supports a large change's direction, and not its size. The other quantities are unchecked. No measured shift was compared for Ce. Measured with Ti alone, in other stacks: about +0.25 V for 1 nm of its oxide (Maeng et al., Applied Physics Letters 96, 082905, 2010).", "limits": "There is no silicon channel, gate metal or fixed charge, and the layer was put at the interface by hand. The potentials have no explicit long-range electrostatics. PET-MAD's energies favour large dipoles more than r²SCAN's do, so it probably exaggerates differences between layers. The slab's free faces can set its gap. The melt's height is fixed by an assumed volume for each oxide, which the added thickness mostly repeats.", "note": "This is one small glass. Its step scatters from glass to glass by 0.6 to 1.2 V, depending on the layer, so only the mean of many is a prediction. A state's shares are as the DFT code divides it among the atoms, and another division would give other shares.", "zero_of_the_shifts": "The blank only adds HfO₂ to HfO₂, which should shift nothing, yet its vacuum step lies 0.26 ± 0.05 V from that of the stack with no layer, for an unknown cause. So the zero of these shifts is unsure by about that much, and those from the blank were mostly more negative than the measured ones.", "threshold_shift_of_all_cells_V": {"mean": -0.348, "standard_error": 0.055, "cells": 124, "mean_from_the_stack_with_no_layer": -0.085}, "r2SCAN": {"vacuum_step_hafnia_less_silica_eV": -1.283, "slab_gap_eV": 1.643, "highest_filled_state_shares": {"Si": 0.02, "O": 0.87, "Hf": 0.0, "Ce": 0.1, "Ti": 0.0}, "lowest_empty_state_shares": {"Si": 0.0, "O": 0.03, "Hf": 0.0, "Ce": 0.97, "Ti": 0.0}, "threshold_shift_V": 0.017, "largest_force_left_eV_per_angstrom": 0.581, "dopants": {"Ce": {"effective_coordination_number": 4.53, "oxygen_bond_angstrom": 2.196, "share_of_its_oxygens_on_Si": 0.39, "share_of_its_oxygens_on_Hf": 0.56}, "Ti": {"effective_coordination_number": 4.15, "oxygen_bond_angstrom": 1.879, "share_of_its_oxygens_on_Si": 0.38, "share_of_its_oxygens_on_Hf": 0.38}}, "Si_O_Si_bridges": 41, "oxygens_on_one_Si": 15, "O_O_bonds": 0}, "structure_from_the_learned_potentials": {"cell_angstrom": [10.5, 10.5, 29.0], "elements": "Si O Si O O O O O O Si O O Si O O O Si O O O Si O O O Si O O O O O Si O Si Si Si Si Si Si O O O O O Si Si O O O Si O O Si O Si Si O O Si O Si O O O O Si O O O O O Si O O O O Hf O O O O Hf O O Hf O Hf Hf O O O O O Hf O Hf O Hf O Hf Hf Hf O Hf O Hf O Hf O Hf O O Hf O O Hf O Hf O O O O O O Hf Hf Hf Hf O O O O Hf O O O O O O O O O Hf O O Ce O O O Ti Ti O Ti O Ce O O O Ce O Ce O O O O O O Ti O", "tags": "110101100111101110000000111110101111000111001001001010011001101110010001122221121222121211112112111212122211222112112211121112211222222211112212111111111111111111111111", "positions_angstrom": [[10.43, 3.708, 12.251], [8.228, 1.368, 12.758], [9.562, 9.841, 6.465], [10.451, 7.59, 12.187], [8.583, 8.67, 5.857], [0.038, 2.523, 13.354], [3.366, 2.666, 11.26], [3.155, 3.699, 8.02], [9.185, 4.072, 5.76], [4.368, 5.784, 13.678], [3.143, 0.104, 10.147], [10.347, 10.195, 12.054], [7.419, 8.37, 9.689], [2.905, 9.26, 7.752], [3.774, 7.978, 10.004], [8.004, 1.176, 10.174], [2.712, 9.165, 9.466], [1.441, 1.63, 7.456], [7.373, 2.01, 5.939], [2.531, 6.176, 7.47], [7.741, 3.559, 6.391], [5.068, 5.57, 7.75], [2.299, 7.861, 5.529], [6.284, 1.317, 8.211], [3.917, 1.151, 11.155], [1.41, 3.069, 9.75], [8.903, 8.66, 10.302], [4.48, 4.136, 13.662], [4.728, 3.94, 16.222], [8.574, 0.166, 7.482], [6.538, 0.751, 9.692], [7.752, 3.458, 8.047], [4.928, 7.537, 11.126], [8.19, 2.213, 11.394], [4.495, 3.033, 14.867], [4.544, 9.702, 13.332], [7.122, 0.737, 6.954], [2.515, 6.272, 5.852], [0.587, 4.054, 7.475], [5.412, 1.348, 10.634], [3.083, 2.263, 14.942], [3.235, 5.128, 9.952], [2.121, 0.061, 5.551], [1.067, 1.28, 5.887], [9.426, 6.544, 13.007], [4.037, 5.784, 5.375], [10.129, 0.573, 5.552], [1.18, 8.848, 10.074], [3.575, 5.255, 8.304], [0.416, 9.106, 6.976], [9.427, 5.033, 12.415], [7.108, 8.424, 6.556], [7.094, 3.404, 11.291], [5.492, 5.781, 6.189], [1.964, 9.177, 6.426], [6.459, 9.654, 9.802], [5.054, 8.801, 12.1], [1.657, 3.068, 8.192], [7.347, 8.009, 8.115], [2.435, 3.871, 10.731], [6.426, 7.221, 10.425], [6.373, 9.893, 6.396], [4.651, 6.276, 12.12], [1.403, 4.351, 11.894], [10.342, 8.89, 11.095], [0.985, 2.749, 5.178], [1.237, 5.369, 5.304], [9.588, 3.012, 11.021], [6.233, 7.219, 5.923], [6.572, 4.59, 5.863], [0.334, 4.105, 5.875], [7.985, 7.177, 13.334], [6.272, 9.325, 18.934], [2.459, 8.437, 22.002], [0.696, 3.504, 23.817], [4.208, 7.323, 22.289], [5.954, 5.917, 21.803], [0.741, 1.881, 20.076], [6.112, 4.279, 18.14], [7.712, 0.697, 23.754], [5.824, 0.606, 19.677], [4.204, 3.508, 23.815], [0.702, 0.695, 23.76], [4.202, 2.072, 22.29], [4.23, 1.922, 20.084], [0.708, 7.321, 22.295], [9.509, 5.59, 19.736], [7.7, 3.506, 23.813], [0.777, 4.545, 19.961], [8.914, 1.457, 15.356], [5.646, 1.475, 17.821], [7.873, 4.576, 19.967], [9.45, 4.656, 23.39], [9.07, 6.026, 9.515], [6.171, 5.618, 19.722], [2.446, 0.66, 21.805], [9.513, 0.652, 19.637], [0.744, 10.307, 14.732], [7.681, 8.233, 18.035], [2.45, 4.655, 23.39], [0.924, 3.195, 18.39], [5.952, 3.188, 21.995], [0.614, 8.351, 18.506], [4.2, 5.947, 23.756], [0.698, 2.07, 22.288], [4.214, 8.756, 23.817], [6.367, 5.309, 16.374], [6.019, 6.784, 17.869], [5.953, 4.657, 23.384], [7.708, 8.756, 23.815], [5.958, 8.44, 21.994], [2.356, 0.477, 19.644], [4.329, 4.579, 19.888], [9.451, 5.916, 21.81], [2.558, 5.703, 19.704], [4.262, 10.128, 16.483], [9.461, 9.908, 23.386], [9.461, 8.438, 22.002], [0.569, 7.664, 16.417], [9.489, 2.043, 18.174], [9.22, 9.536, 18.438], [0.713, 8.753, 23.822], [3.248, 9.158, 14.146], [4.354, 3.234, 18.33], [9.66, 6.099, 16.336], [7.703, 2.072, 22.284], [5.961, 9.905, 23.385], [7.657, 7.166, 20.055], [4.259, 7.09, 20.114], [5.955, 0.664, 21.803], [7.699, 5.949, 23.762], [7.708, 7.323, 22.29], [4.204, 0.697, 23.759], [2.449, 3.184, 22.005], [9.456, 0.663, 21.799], [2.444, 5.912, 21.807], [7.665, 1.337, 20.136], [0.684, 9.849, 19.962], [10.28, 6.313, 14.398], [2.601, 4.341, 18.125], [0.702, 5.945, 23.767], [2.459, 9.906, 23.391], [10.1, 4.661, 17.704], [9.45, 3.19, 21.997], [2.097, 0.77, 15.956], [4.012, 0.589, 12.672], [4.021, 9.884, 19.795], [2.897, 6.375, 14.091], [7.437, 8.554, 14.629], [9.719, 0.739, 13.615], [8.182, 4.443, 15.977], [9.292, 2.745, 16.42], [5.642, 1.872, 14.991], [4.171, 8.399, 18.264], [0.673, 7.099, 20.147], [5.868, 9.729, 14.289], [8.734, 9.55, 14.239], [7.764, 4.784, 9.792], [0.622, 2.674, 16.337], [1.491, 7.961, 14.4], [5.478, 6.259, 14.798], [9.403, 6.998, 18.208], [2.406, 7.142, 18.276], [7.071, 9.484, 16.442], [2.061, 9.729, 17.897], [2.544, 1.819, 18.074], [5.807, 0.393, 16.133], [7.906, 7.123, 16.118]]}, "structure_after_r2SCAN": {"cell_angstrom": [10.5, 10.5, 29.0], "elements": "Si O Si O O O O O O Si O O Si O O O Si O O O Si O O O Si O O O O O Si O Si Si Si Si Si Si O O O O O Si Si O O O Si O O Si O Si Si O O Si O Si O O O O Si O O O O O Si O O O O Hf O O O O Hf O O Hf O Hf Hf O O O O O Hf O Hf O Hf O Hf Hf Hf O Hf O Hf O Hf O Hf O O Hf O O Hf O Hf O O O O O O Hf Hf Hf Hf O O O O Hf O O O O O O O O O Hf O O Ce O O O Ti Ti O Ti O Ce O O O Ce O Ce O O O O O O Ti O", "tags": "110101100111101110000000111110101111000111001001001010011001101110010001122221121222121211112112111212122211222112112211121112211222222211112212111111111111111111111111", "positions_angstrom": [[10.535, 4.056, 12.175], [8.4, 1.756, 12.652], [9.562, 9.841, 6.465], [10.65, 7.938, 12.111], [8.583, 8.67, 5.857], [0.24, 2.858, 13.25], [3.572, 2.877, 11.173], [3.155, 3.699, 8.02], [9.185, 4.072, 5.76], [4.455, 6.279, 13.691], [3.259, 0.375, 10.021], [10.504, 10.546, 11.97], [7.65, 8.255, 9.716], [2.905, 9.26, 7.752], [3.798, 8.268, 10.018], [8.127, 1.434, 10.095], [2.782, 9.413, 9.423], [1.441, 1.63, 7.456], [7.373, 2.01, 5.939], [2.531, 6.176, 7.47], [7.741, 3.559, 6.391], [5.068, 5.57, 7.75], [2.299, 7.861, 5.529], [6.284, 1.317, 8.211], [4.058, 1.335, 11.092], [1.489, 3.119, 9.768], [9.082, 8.946, 10.245], [4.718, 4.663, 13.562], [5.06, 4.515, 16.094], [8.574, 0.166, 7.482], [6.711, 0.771, 9.695], [7.752, 3.458, 8.047], [4.95, 7.884, 11.112], [8.294, 2.541, 11.247], [4.823, 3.587, 14.759], [4.75, 10.057, 13.312], [7.122, 0.737, 6.954], [2.515, 6.272, 5.852], [0.587, 4.054, 7.475], [5.602, 1.362, 10.695], [3.432, 2.79, 14.866], [3.337, 5.235, 9.918], [2.121, 0.061, 5.551], [1.067, 1.28, 5.887], [9.628, 6.933, 12.959], [4.037, 5.784, 5.375], [10.129, 0.573, 5.552], [1.27, 9.173, 10.014], [3.575, 5.255, 8.304], [0.416, 9.106, 6.976], [9.625, 5.383, 12.51], [7.108, 8.424, 6.556], [7.144, 3.695, 11.11], [5.492, 5.781, 6.189], [1.964, 9.177, 6.426], [6.766, 9.687, 9.814], [5.2, 9.145, 12.069], [1.657, 3.068, 8.192], [7.347, 8.009, 8.115], [2.528, 3.992, 10.69], [6.343, 7.365, 10.432], [6.373, 9.893, 6.396], [4.495, 6.713, 12.122], [1.524, 4.618, 11.784], [10.466, 9.221, 11.025], [0.985, 2.749, 5.178], [1.237, 5.369, 5.304], [9.659, 3.403, 10.959], [6.233, 7.219, 5.923], [6.572, 4.59, 5.863], [0.334, 4.105, 5.875], [8.208, 7.63, 13.274], [6.612, 10.075, 18.805], [2.802, 9.241, 21.825], [1.039, 4.307, 23.64], [4.551, 8.127, 22.111], [6.297, 6.72, 21.626], [1.073, 2.638, 19.905], [6.414, 5.007, 18.002], [8.056, 1.5, 23.576], [6.173, 1.362, 19.504], [4.547, 4.311, 23.638], [1.046, 1.498, 23.582], [4.545, 2.876, 22.113], [4.573, 2.684, 19.903], [1.051, 8.124, 22.118], [9.846, 6.328, 19.59], [8.043, 4.31, 23.636], [1.128, 5.29, 19.813], [9.192, 1.979, 15.276], [6.012, 2.182, 17.639], [8.188, 5.355, 19.813], [9.794, 5.46, 23.213], [8.47, 6.629, 9.851], [6.472, 6.376, 19.564], [2.79, 1.464, 21.628], [9.845, 1.392, 19.474], [1.061, 10.805, 14.532], [7.99, 8.944, 17.92], [2.793, 5.459, 23.213], [1.241, 3.946, 18.219], [6.295, 3.992, 21.818], [0.915, 9.09, 18.336], [4.544, 6.751, 23.579], [1.041, 2.874, 22.111], [4.558, 9.559, 23.64], [6.664, 5.975, 16.236], [6.289, 7.51, 17.73], [6.296, 5.461, 23.207], [8.051, 9.56, 23.638], [6.302, 9.244, 21.816], [2.678, 1.231, 19.472], [4.634, 5.341, 19.735], [9.794, 6.72, 21.632], [2.882, 6.469, 19.53], [4.552, 10.899, 16.349], [9.804, 10.712, 23.209], [9.805, 9.242, 21.824], [0.822, 8.338, 16.252], [9.868, 2.731, 17.987], [9.53, 10.272, 18.276], [1.056, 9.556, 23.645], [3.599, 9.45, 14.284], [4.647, 3.969, 18.18], [9.915, 6.74, 16.242], [8.047, 2.876, 22.107], [6.304, 10.709, 23.208], [7.968, 7.942, 19.89], [4.58, 7.869, 19.929], [6.299, 1.467, 21.626], [8.042, 6.752, 23.585], [8.051, 8.127, 22.112], [4.548, 1.5, 23.581], [2.792, 3.988, 21.828], [9.8, 1.466, 21.621], [2.788, 6.716, 21.63], [8.01, 2.103, 19.952], [1.022, 10.589, 19.799], [10.52, 6.827, 14.338], [2.922, 5.1, 17.951], [1.045, 6.749, 23.59], [2.803, 10.709, 23.213], [10.398, 5.386, 17.624], [9.793, 3.994, 21.819], [2.273, 1.407, 15.816], [3.99, 0.827, 12.636], [4.346, 10.65, 19.572], [2.994, 6.763, 14.242], [7.662, 9.063, 14.512], [9.916, 1.139, 13.469], [8.476, 5.069, 15.861], [9.586, 3.354, 16.214], [6.007, 2.473, 14.784], [4.512, 9.149, 18.052], [1.011, 7.86, 19.971], [6.145, 10.257, 14.123], [9.031, 9.996, 14.209], [7.322, 5.041, 9.528], [0.909, 3.427, 16.132], [1.696, 8.484, 14.255], [5.65, 6.833, 14.686], [9.714, 7.732, 18.068], [2.733, 7.912, 18.09], [7.288, 10.07, 16.297], [2.33, 10.484, 17.698], [2.853, 2.559, 17.895], [6.135, 1.072, 16.006], [8.139, 7.714, 16.013]]}, "run_times": ["melt and quench of 2 cells with the learned potential PET-MAD, 64 runs (168 atoms): 2,435 to 5,540 s each on 4 vCPUs (AMD EPYC, Intel Xeon).", "r²SCAN relaxation, 128 runs (168 atoms): 388 to 6,854 s each on 16 vCPUs (AMD EPYC, Intel Xeon).", "HSE06 single point, 3 runs (168 atoms): 588 to 840 s each on 16 vCPUs (AMD EPYC)."]}